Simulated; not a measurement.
{"property": "capture of carriers at a defect's level", "host": "α-quartz SiO₂", "formula": "SiO2", "space_group": "P3_221", "defect": "S on a site of O next to Zr on a site of Si", "symbol": "S_O–Zr_Si", "level": "(0/-1)", "series": ["Capture at the levels of S_O–Zr_Si in α-quartz SiO₂", "Capture at the (0/-1) level of S_O in α-quartz SiO₂, alone and with a neighbouring defect", "Capture at the (0/-1) level of Zr_Si in α-quartz SiO₂, alone and with a neighbouring defect"], "method": "Every value is calculated by DFT, and not measured, in our plane-wave PAW DFT code. Each is under its method's name: the screened hybrid HSE06; DD-r²SCAN, which is r²SCAN with a share of 1/ε∞ = 0.417 of unscreened exact exchange; the middle-range hybrid HISS; or plain r²SCAN, whose gap is too narrow. The cell has 144 sites, on r²SCAN's lattice, with one mean-value k-point and smooth cutoffs centred on 510 eV (HSE06 and HISS) and 540 eV (DD-r²SCAN and r²SCAN). Each charge's start came from a search of many sites, shapes and spins in r²SCAN and HSE06, on an earlier build. HSE06 relaxed those starts. To find two states that a downhill path joins, one charge's structure is then given the other charge and relaxed. Each method relaxed both states at those spins, and followed each along the line through the minima, with closed shells kept unpolarised. Lower electronic states were searched for at both minima's structures, and not at the other points. The points take a looser SCF tolerance than the default, which moved a test's energy by under 0.2 meV. Where the carrier leaves its orbital on the defect, the difference of the two curves is extended as a straight line. Levels have Kumagai and Oba's correction (Phys. Rev. B 89, 195205), and count from that method's own band edges. The ions beyond the cell are added, as a second vibration that a point charge displaces, to the relaxation energies, Huang–Rhys factors, light, barriers and cross-sections. Cross-sections follow Alkauskas, Yan and Van de Walle (Phys. Rev. B 90, 075202), on each method's anharmonic curves. All take HSE06's electron–phonon coupling with the bands within 26 meV of the edge, uncorrected for the cell's charge, and a point charge's Sommerfeld factor at HSE06's harmonic mean mass. That analysis is by our own code. There is no spin–orbit coupling, dispersion term, vibrational entropy or narrowing of the gap by vibrations.", "lab_check": {"result": "This kind missed most of the marks that were set before it was compared with measurements. Only its levels passed. The figures are HSE06's, mostly for Si, Ge and GaN, and no gate oxide or silicon nitride was checked.", "levels": "Passed in HSE06 and DD-r²SCAN, and missed in the other two. 55 of 57 were found, and missed by 0.13 eV on average (10% of the gap), and by up to 0.67. DD-r²SCAN's missed by 0.13, HISS's by 0.18 and r²SCAN's by 0.28. Differences within a host missed by 0.14 eV, which is 90% of their mean size, though those over 0.2 eV had the right sign in 93% of pairs. The only three in oxides (Ga₂O₃ and ZnO) were all about 0.4 eV too shallow (34 to 71% of their depth). HSE06's gaps of GaN and AlN are 8% too narrow, and the other hybrids' 5 to 16% too wide. Oxides' gaps may be further off.", "relaxation_energies": "Missed. 20 were too large by 0.17 eV on average (53% of the measured mean), as an offset and not a factor, and the other hybrids' were larger still. In GaN about 0.07 eV of that comes from how the measured ones are defined. Changes within a host were good to 28%, and those over 0.1 eV had the right sign in 96% of pairs. Ten phonon energies were 37% too low, largely as they leave out the ions beyond the cell.", "light": "Missed. All 16 energies were too low, by 0.45 eV on average (17%; DD-r²SCAN's missed by 12% and HISS's by 11%) and by up to 1.3 in ZnO, though changes over 0.2 eV within a host all had the right sign. Ten widths in GaN were within 11% on average, but their order was unreliable.", "cross_sections": "Missed badly. 30 of 44 got a value. The 16 that release under three times their relaxation energy were off by a median factor of 10, and by up to 10⁵. The other 14 were off by a median factor of about 6,000, and by up to 10¹⁰ or more, nearly all too low, as were all 7 at attractive centres.", "barriers": "Missed. The cross-sections' own had a value for only 11, which missed by 0.02 eV on average, or as much as their size. Of the 16 classical barriers on the curves, 8 were under 0.1 eV, and the rest were 0.12 to 2.3 eV. So a high barrier or a small cross-section here doesn't show that the real capture is slow."}, "known_error": "A random sample, of 69 levels of 25 defects, was repeated in HSE06 in a cell about twice as large, at one k-point. In gaps over 2 eV the levels moved by 0.3% of the gap on average, the relaxation energies by 1.5% of their mean and the barriers by 5% of theirs. In narrower gaps those were 1.3%, 7% and 27%, the last mostly in a few cases. Cross-sections typically moved under twofold, but at worst by over 10⁵ (in Ge). By the later, fuller set of those repeats, about one in nine distances between the minima, and one in seven Huang–Rhys factors, moved by 10% or more. Searching 26 crossings in all coordinates changed their barriers by about 20% of their mean, and lowered 5 by over 0.1 eV. In a small cell, VASP's HSE06 repeated 172 sums of the two relaxation energies to 0.3% of their mean in the wider gaps, and to 0.5% in the narrower. In one more it ended in another electronic state, and was 55% higher. A barrier that rests on an extended curve is rough. Searching 61 defects again, with three times the random moves, found a lower state at 7 of their 183 stable charges (4%).", "definitions": "Q is the mass-weighted distance along the straight line from the higher charge's minimum (x = 0) to the lower's (x = 1). A charge's relaxation energy is its energy at the other's structure above its own minimum. Its phonon energy is from the cell's curvature along Q about that minimum, and its Huang–Rhys factor counts the phonons in its relaxation. A barrier on the curves is the least classical energy at which the two states meet, with the carrier at its band's edge. Tunnelling or a crossing off the line can make a real activation energy far lower, and a repulsive centre's field adds to it. Marcus's is (released − λ)²/4λ, for the mean relaxation energy λ, where the two are within twofold. A capture is inverted if it releases more than the final charge's relaxation energy. Light's energies are vertical ones, between the level and that band's edge. They're given where they lie in the gap and both charges keep the carrier on the defect, and don't show that it glows. A width is at half height, for a Gaussian. It takes one vibration along the line for all those in the cell, and so is narrower than they would give wherever soft and stiff ones both take part. A cross-section is for direct capture by many phonons alone, into one final structure, and is the coefficient over √(3kT/m), with the density-of-states mass. It leaves out capture through excited or hydrogen-like states, other vibrations, Auger capture and light, so a real one can be far larger. The carrier is taken to be in its band, though many oxides trap holes by themselves. A host's atom between the sites, with an empty site beside it, has sometimes just swung aside by about 1 Å, with its bonds whole. A small v is a vacancy.", "notes_with_values_in_HSE06_unless_they_name_another_method": ["Some of these results are doubtful; see the notes after them."], "band_gap_eV": {"HSE06": 7.82, "DD-r²SCAN": 10.58, "HISS": 8.97, "r²SCAN": 6.61}, "level_above_valence_band_eV": {"HSE06": 7.06, "DD-r²SCAN": 8.7, "HISS": 7.76, "r²SCAN": 6.16}, "distance_between_the_minima_u½Å": {"HSE06": 4.58, "DD-r²SCAN": 4.45, "HISS": 4.45, "r²SCAN": 5.07}, "longest_move_of_an_atom_Å": {"HSE06": 0.37, "DD-r²SCAN": 0.39, "HISS": 0.39, "r²SCAN": 0.37}, "part_of_each_relaxation_energy_from_ions_beyond_the_cell_eV": 0.33, "states": [{"charge": 0, "net_spin_μB": 0, "structure_in_HSE06": "One Zr lies 0.45 Å from a 4-fold site of Si, with 3 O at 1.92 Å and 1 S at 2.39 Å. One S lies 0.61 Å from a 2-fold site of O, with 1 Si at 2.05 Å and 1 Zr at 2.39 Å. Those two atoms are 2.39 Å apart.", "relaxation_energy_eV": {"HSE06": 1.26, "DD-r²SCAN": 1.32, "HISS": 1.29, "r²SCAN": 1.26}, "phonon_energy_meV": {"HSE06": 19, "DD-r²SCAN": 20, "HISS": 20, "r²SCAN": 18}, "Huang_Rhys_factor": {"HSE06": 51.0, "DD-r²SCAN": 51.0, "HISS": 50.0, "r²SCAN": 55.0}}, {"charge": -1, "net_spin_μB": 1, "structure_in_HSE06": "One Zr lies 0.33 Å from a 4-fold site of Si, with 3 O at 1.97 to 2.00 Å and 1 S at 2.47 Å. One S lies 0.87 Å from a 2-fold site of O, with 1 Si at 2.02 Å and 1 Zr at 2.47 Å. Those two atoms are 2.47 Å apart.", "relaxation_is_a_rough_one_from_an_extended_curve_in": "r²SCAN", "relaxation_energy_eV": {"HSE06": 1.14, "DD-r²SCAN": 1.23, "HISS": 1.19, "r²SCAN": 1.11}, "phonon_energy_meV": {"HSE06": 21, "DD-r²SCAN": 22, "HISS": 22, "r²SCAN": 20}, "Huang_Rhys_factor": {"HSE06": 41.0, "DD-r²SCAN": 43.0, "HISS": 42.0, "r²SCAN": 42.0}}], "electron_capture": {"reaction": "S_O–Zr_Si(0) + e⁻ → S_O–Zr_Si(-1)", "centre": "neutral", "energy_released_eV": {"HSE06": 0.77, "DD-r²SCAN": 1.88, "HISS": 1.21, "r²SCAN": 0.45}, "barrier_on_the_curves_eV": {"HSE06": 0.04, "HISS": 0.0}, "Marcus's_barrier_eV": {"HSE06": 0.04, "DD-r²SCAN": 0.07, "HISS": 0.0, "r²SCAN": 0.12}, "emitted_light_eV": {"DD-r²SCAN": 0.65}, "absorbed_light_that_frees_the_carrier_eV": {"HSE06": 2.02, "DD-r²SCAN": 3.19, "HISS": 2.5, "r²SCAN": 1.71}, "doubts_on_the_cross_section": "With the coupling at S_O–Zr_Si(0) instead, HSE06 gives 5.4e-17 cm².", "direct_multiphonon_cross_section_at_300_K_cm²": {"HSE06": 8.6e-15, "DD-r²SCAN": 1.9e-15, "HISS": 2.8e-14, "r²SCAN": 5.4e-16}, "its_range_among_the_hybrids_in_decades": 1.2, "in_HSE06": {"coupling_eV_per_u½Å": 0.03, "coupling_taken_at": "S_O–Zr_Si(-1)", "Sommerfeld_factor_at_300_K": 1.0, "coefficient_at_300_K_cm³_per_s": 1.4e-07, "cross_section_cm²": {"150 K": 1.1e-14, "450 K": 7.4e-15}, "its_activation_energy_near_300_K_eV": -0.01}}, "hole_capture": {"reaction": "S_O–Zr_Si(-1) + h⁺ → S_O–Zr_Si(0)", "centre": "attractive", "energy_released_eV": {"HSE06": 7.06, "DD-r²SCAN": 8.7, "HISS": 7.76, "r²SCAN": 6.16}, "barrier_on_the_curves_eV": {"HSE06": "over 2.5", "DD-r²SCAN": "over 2.5", "HISS": "over 2.5", "r²SCAN": "over 2.5"}, "Marcus's_barrier_eV": {"HSE06": "over 2.5", "DD-r²SCAN": "over 2.5", "HISS": "over 2.5", "r²SCAN": "over 2.5"}, "emitted_light_eV": {"HSE06": 5.8, "DD-r²SCAN": 7.39, "HISS": 6.47, "r²SCAN": 4.89}, "its_width_at_0_K_eV": {"HSE06": 0.57, "DD-r²SCAN": 0.58, "HISS": 0.58, "r²SCAN": 0.56}, "absorbed_light_that_frees_the_carrier_eV": {"DD-r²SCAN": 9.93, "HISS": 8.95}, "doubts_on_the_cross_section": "In HSE06 the capture releases over three times its relaxation energy, where one vibration gives far too little, and other routes usually take over. An attractive centre often captures much faster through its hydrogen-like states.", "direct_multiphonon_cross_section_at_300_K_cm²": {"HSE06": "under 1e-24", "DD-r²SCAN": "under 1e-24", "HISS": "under 1e-24", "r²SCAN": "under 1e-24"}, "in_HSE06": {"coupling_eV_per_u½Å": 0.039, "coupling_taken_at": "S_O–Zr_Si(0)", "Sommerfeld_factor_at_300_K": 63.0}}, "agreement_between_methods": {"the_level_lies": {"in the gap's upper half": "HSE06, DD-r²SCAN, HISS and r²SCAN"}, "the_lower_barrier_on_the_curves_is": {"the electron's": "HSE06, DD-r²SCAN, HISS and r²SCAN"}, "the_electron's_capture_is": {"not inverted": "HSE06 and r²SCAN", "inverted": "DD-r²SCAN and HISS"}, "the_hole's_capture_is": {"inverted": "HSE06, DD-r²SCAN, HISS and r²SCAN"}, "range_of_λ_among_the_hybrids_as_percent_of_its_mean": 6}, "atoms_in_HSE06": {"orbital_that_takes_the_carrier": "By Löwdin's projections at x = 0.5 and one k-point, which can make like atoms differ, it has 78% on Zr1 (mostly d), and 1% on the half of the atoms that is furthest from the defect.", "bonds_and_near_distances_that_change_most_Å_from_0_to_-1": ["O3–Zr1 1.923 → 2.002", "Zr1–S1 2.390 → 2.469", "O2–Zr1 1.919 → 1.993", "O1–Zr1 1.916 → 1.973", "Si2–O2 1.607 → 1.579", "Si1–S1 2.052 → 2.025"], "columns": "atom | place at x = 0, in Å from the defect's middle | move to x = 1, in Å | moments at x = 0 and 1, in μB | Bader charges likewise", "nearest_atoms": ["Zr1 | -0.86 0.17 -0.82 | 0.06 -0.15 0.14 | 0.00 0.67 | 2.58 2.15", "S1 | 0.86 -0.17 0.82 | 0.25 0.09 0.07 | 0.00 0.07 | -1.28 -1.40", "O1 | -1.78 1.55 0.13 | -0.06 -0.25 0.26 | 0.00 0.02 | -1.49 -1.54", "O2 | -1.85 -1.39 -1.33 | -0.24 0.17 -0.23 | 0.00 0.03 | -1.49 -1.55", "O3 | 0.33 0.77 -2.21 | 0.13 -0.14 0.09 | 0.00 0.03 | -1.49 -1.54", "Si1 | 1.08 -2.16 1.27 | 0.01 0.09 -0.06 | 0.00 0.06 | 3.24 3.21", "Si2 | -1.60 -2.45 -2.51 | -0.07 0.07 -0.04 | 0.00 0.01 | 3.34 3.33"]}, "curves_in_HSE06": {"columns": "x | Q in u½Å | the cell's energy in eV above its own minimum, of S_O–Zr_Si(0) | of S_O–Zr_Si(-1). Brackets mark a point that the curve leaves out, as one charge's electrons are changing their state there or before it, and a dash one that wasn't obtained.", "points": ["-1.48 | -6.79 | 2.623 | –", "-1.13 | -5.17 | 1.428 | –", "-0.77 | -3.55 | 0.627 | (1.793)", "-0.39 | -1.80 | 0.151 | (1.297)", "0.00 | 0.00 | 0.000 | 0.809", "0.25 | 1.15 | 0.057 | 0.506", "0.50 | 2.29 | 0.227 | 0.245", "0.75 | 3.44 | 0.514 | 0.066", "1.00 | 4.58 | 0.925 | 0.000", "1.37 | 6.28 | 1.788 | 0.167", "1.69 | 7.76 | 2.815 | 0.618", "2.02 | 9.28 | 4.158 | 1.411", "2.37 | 10.86 | 5.875 | 2.605"]}, "host_crystal": {"primitive_cell_Å": ["4.9192 0.0000 0.0000", "-2.4596 4.2602 0.0000", "0.0000 0.0000 5.4160"], "supercell_matrix": [[-2, 1, 0], [-2, -3, 0], [2, 1, 2]], "nearest_image_Å": 13, "means_over_directions_in_r²SCAN": {"optical_permittivity": 2.4, "static_permittivity": 4.5, "mean_longitudinal_optical_phonon_meV": 124}, "masses_of_one_band_and_valley_in_HSE06": {"electron": {"density_of_states": 0.49, "harmonic_mean": 0.49}, "hole": {"density_of_states": 4.2, "harmonic_mean": 3.0}}}, "notes_on_the_results": {"notes_with_values_in_HSE06_unless_they_name_another_method": ["A level that involves a strongly relaxed state can depend on the cell. "]}, "run_times": ["HSE06 relaxation and search for lower electronic states in our DFT code, 3 runs (144 atoms): 20 to 28 s each on one H100.", "HSE06 in our DFT code: both charges' relaxations, the points of both curves, and the searches for lower electronic states (144 atoms): 183 s on one H100.", "HSE06 relaxation of the perfect supercell, and band edges in the primitive cell, in our DFT code (144 atoms): 15 s on one H200.", "HSE06 electron–phonon couplings with the band edges in our DFT code (144 atoms): 130 s on one H100.", "DD-r²SCAN in our DFT code: both charges' relaxations, the points of both curves, and the searches for lower electronic states (144 atoms): 243 s on one H100.", "DD-r²SCAN relaxation of the perfect supercell, and band edges in the primitive cell, in our DFT code (144 atoms): 14 s on one H200.", "HISS in our DFT code: both charges' relaxations, the points of both curves, and the searches for lower electronic states (144 atoms): 180 s on one H100.", "HISS relaxation of the perfect supercell, and band edges in the primitive cell, in our DFT code (144 atoms): 24 s on one H200.", "r²SCAN in our DFT code: both charges' relaxations, the points of both curves, and the searches for lower electronic states (144 atoms): 544 s on 32 vCPUs (AMD EPYC 9755).", "r²SCAN relaxation of the perfect supercell, and band edges in the primitive cell, in our DFT code (144 atoms): 10 s on 32 vCPUs (AMD EPYC)."]}